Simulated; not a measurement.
{"series": "Sn on In in InGaZnO₄", "what_changes": "the dopant's concentration, and with it the shape of its ordered array", "about": "These values are gathered from the members' own records, and the series may have further members that aren't given here. A pair of members is compared in the methods that have both. The methods disagree on it if two put it in opposite orders, each by more than any stated margin, and it's otherwise too close to tell if one is within that margin. Signs are counted likewise. A percentage is null where the mean size is within the margin. Agreement between methods doesn't show that they're right.", "quantities": [{"quantity": "free electrons for each dopant, with holes negative", "methods_and_checks": ["Plane-wave PAW calculations in VASP 6.6.1 (our patched build) of ordered supercells with the undoped lattice, on r²SCAN's structures (with rVV10 in a layered host), with no spin–orbit coupling. Our own script unfolds their bands onto the host's."], "members": [{"member": "4% of the In sites (4.9×10²⁰ cm⁻³)", "r²SCAN": 1.0, "TASK": 1.0, "LAK": 1.0}, {"member": "6.25% of the In sites (7.7×10²⁰ cm⁻³)", "r²SCAN": 1.0, "TASK": 1.0, "LAK": 1.0}, {"member": "11.1% of the In sites (1.4×10²¹ cm⁻³)", "HSE06": 1.0, "r²SCAN": 1.0, "TASK": 1.0, "LAK": 1.0}, {"member": "25% of the In sites (3.1×10²¹ cm⁻³)", "note": "In HSE06, r²SCAN, TASK and LAK its effect on the Fermi level is uncertain.", "HSE06": 1.0, "r²SCAN": 1.0, "TASK": 1.0, "LAK": 1.0}], "agreement": {"margin": 0.15, "all methods": {"on_each_member's_sign": {"agree": 4, "disagree": 0}, "on_each_pair's_order": {"agree": 0, "disagree": 0, "too_close_to_tell": 6}}, "TASK against r²SCAN": {"on_each_member's_sign": {"agree": 4, "disagree": 0}, "on_each_pair's_order": {"agree": 0, "disagree": 0, "too_close_to_tell": 6}, "mean_difference": 0.0, "mean_absolute_difference_as_percent_of_the_mean_size": 0.0, "mean_absolute_difference_in_changes_between_members_as_percent_of_their_mean_size": null}, "LAK against r²SCAN": {"on_each_member's_sign": {"agree": 4, "disagree": 0}, "on_each_pair's_order": {"agree": 0, "disagree": 0, "too_close_to_tell": 6}, "mean_difference": 0.0, "mean_absolute_difference_as_percent_of_the_mean_size": 0.0, "mean_absolute_difference_in_changes_between_members_as_percent_of_their_mean_size": null}, "HSE06 against r²SCAN": {"on_each_member's_sign": {"agree": 2, "disagree": 0}, "on_each_pair's_order": {"agree": 0, "disagree": 0, "too_close_to_tell": 1}, "mean_difference": 0.0, "mean_absolute_difference_as_percent_of_the_mean_size": 0.0, "mean_absolute_difference_in_changes_between_members_as_percent_of_their_mean_size": null}}}, {"quantity": "the change in the gap between the host's band edges, at the undoped lattice, in eV", "methods_and_checks": ["Plane-wave PAW calculations in VASP 6.6.1 (our patched build) of ordered supercells with the undoped lattice, on r²SCAN's structures (with rVV10 in a layered host), with no spin–orbit coupling. Our own script unfolds their bands onto the host's. None of these functionals has the carriers' dynamical screening, which narrows a real doped crystal's gap, and only the hybrid has part of their exchange. The gap's narrowing by carriers missed our check: for Si in β-Ga₂O₃ and Zn in GaAs, HSE06 gave only about 12% of that inferred from measurements, and the meta-GGAs about 5%. For 11 isovalent dopants in tetrahedral hosts and In₂O₃, HSE06's change of gap, with the lattice free, always had the measured sign, and a median error of 0.02 eV, or 18% (15 to 34% in the meta-GGAs). It missed our check on the differences between one host's dopants. The array's shape matters. For 147 dopants in two shapes of cell, scaled to one concentration, r²SCAN's change of gap differed by a median of 0.012 eV (28% of it), and for one in ten by over 0.04 eV, or more than its own size. The edges are the host's own, at 0.33 of the way from Γ to Z and at Γ, and each is the mean of any states that the dopant splits, at one k-point of the cell. Its own states, a split-off one or another valley may lie further into the gap."], "members": [{"member": "4% of the In sites (4.9×10²⁰ cm⁻³)", "r²SCAN": -0.054, "TASK": -0.076, "LAK": -0.049}, {"member": "6.25% of the In sites (7.7×10²⁰ cm⁻³)", "r²SCAN": -0.082, "TASK": -0.119, "LAK": -0.076}, {"member": "11.1% of the In sites (1.4×10²¹ cm⁻³)", "HSE06": -0.271, "r²SCAN": -0.142, "TASK": -0.193, "LAK": -0.13}, {"member": "25% of the In sites (3.1×10²¹ cm⁻³)", "note": "In HSE06, r²SCAN, TASK and LAK its effect on the Fermi level is uncertain.", "HSE06": -0.549, "r²SCAN": -0.299, "TASK": -0.39, "LAK": -0.278}], "agreement": {"margin": 0.01, "all methods": {"on_each_member's_sign": {"agree": 4, "disagree": 0}, "on_each_pair's_order": {"agree": 6, "disagree": 0}}, "TASK against r²SCAN": {"on_each_member's_sign": {"agree": 4, "disagree": 0}, "on_each_pair's_order": {"agree": 6, "disagree": 0}, "mean_difference": -0.0503, "mean_absolute_difference_as_percent_of_the_mean_size": 34.8, "mean_absolute_difference_in_changes_between_members_as_percent_of_their_mean_size": 27.8}, "LAK against r²SCAN": {"on_each_member's_sign": {"agree": 4, "disagree": 0}, "on_each_pair's_order": {"agree": 6, "disagree": 0}, "mean_difference": 0.011, "mean_absolute_difference_as_percent_of_the_mean_size": 7.6, "mean_absolute_difference_in_changes_between_members_as_percent_of_their_mean_size": 6.8}, "HSE06 against r²SCAN": {"on_each_member's_sign": {"agree": 2, "disagree": 0}, "on_each_pair's_order": {"agree": 1, "disagree": 0}, "mean_difference": -0.19, "mean_absolute_difference_as_percent_of_the_mean_size": 85.9, "mean_absolute_difference_in_changes_between_members_as_percent_of_their_mean_size": 77.1}}}, {"quantity": "the change in the gap once the lattice is free, in eV", "methods_and_checks": ["Plane-wave PAW calculations in VASP 6.6.1 (our patched build) of ordered supercells with the undoped lattice, on r²SCAN's structures (with rVV10 in a layered host), with no spin–orbit coupling. Our own script unfolds their bands onto the host's. None of these functionals has the carriers' dynamical screening, which narrows a real doped crystal's gap, and only the hybrid has part of their exchange. The gap's narrowing by carriers missed our check: for Si in β-Ga₂O₃ and Zn in GaAs, HSE06 gave only about 12% of that inferred from measurements, and the meta-GGAs about 5%. For 11 isovalent dopants in tetrahedral hosts and In₂O₃, HSE06's change of gap, with the lattice free, always had the measured sign, and a median error of 0.02 eV, or 18% (15 to 34% in the meta-GGAs). It missed our check on the differences between one host's dopants. The array's shape matters. For 147 dopants in two shapes of cell, scaled to one concentration, r²SCAN's change of gap differed by a median of 0.012 eV (28% of it), and for one in ten by over 0.04 eV, or more than its own size. The edges are the host's own, at 0.33 of the way from Γ to Z and at Γ, and each is the mean of any states that the dopant splits, at one k-point of the cell. Its own states, a split-off one or another valley may lie further into the gap. To that is added the undoped host's change of gap, in r²SCAN, under the strain that would free the doped cell."], "members": [{"member": "4% of the In sites (4.9×10²⁰ cm⁻³)", "r²SCAN": -0.062, "TASK": -0.085, "LAK": -0.057}, {"member": "6.25% of the In sites (7.7×10²⁰ cm⁻³)", "r²SCAN": -0.095, "TASK": -0.132, "LAK": -0.088}, {"member": "11.1% of the In sites (1.4×10²¹ cm⁻³)", "HSE06": -0.292, "r²SCAN": -0.164, "TASK": -0.215, "LAK": -0.152}, {"member": "25% of the In sites (3.1×10²¹ cm⁻³)", "note": "In HSE06, r²SCAN, TASK and LAK its effect on the Fermi level is uncertain.", "HSE06": -0.594, "r²SCAN": -0.344, "TASK": -0.434, "LAK": -0.323}], "agreement": {"margin": 0.01, "all methods": {"on_each_member's_sign": {"agree": 4, "disagree": 0}, "on_each_pair's_order": {"agree": 6, "disagree": 0}}, "TASK against r²SCAN": {"on_each_member's_sign": {"agree": 4, "disagree": 0}, "on_each_pair's_order": {"agree": 6, "disagree": 0}, "mean_difference": -0.0503, "mean_absolute_difference_as_percent_of_the_mean_size": 30.2, "mean_absolute_difference_in_changes_between_members_as_percent_of_their_mean_size": 23.5}, "LAK against r²SCAN": {"on_each_member's_sign": {"agree": 4, "disagree": 0}, "on_each_pair's_order": {"agree": 6, "disagree": 0}, "mean_difference": 0.0112, "mean_absolute_difference_as_percent_of_the_mean_size": 6.8, "mean_absolute_difference_in_changes_between_members_as_percent_of_their_mean_size": 5.8}, "HSE06 against r²SCAN": {"on_each_member's_sign": {"agree": 2, "disagree": 0}, "on_each_pair's_order": {"agree": 1, "disagree": 0}, "mean_difference": -0.189, "mean_absolute_difference_as_percent_of_the_mean_size": 74.4, "mean_absolute_difference_in_changes_between_members_as_percent_of_their_mean_size": 67.8}}}, {"quantity": "the Fermi level's depth into the conduction band, in eV", "methods_and_checks": ["Plane-wave PAW calculations in VASP 6.6.1 (our patched build) of ordered supercells with the undoped lattice, on r²SCAN's structures (with rVV10 in a layered host), with no spin–orbit coupling. Our own script unfolds their bands onto the host's. The rise of the absorption edge, or of the Fermi level over the valence edge, missed our check: for 10 donors in oxides and GaN, HSE06's was always above the measured one, by a median of 0.24 eV, or 82%, and the meta-GGAs' by 0.23 to 0.29 eV. It had the right order in 39 of the 41 pairs of one lab's samples that differ by over 0.05 eV. Between two shapes of cell, for 120 donors and acceptors in r²SCAN, the dopant's effect on the Fermi level differed by a median of 0.006 eV (2% of its depth), and for one in ten by over 0.04 eV (9%). Its effect on the mass differed by under 4% of the mass for nine in ten."], "members": [{"member": "4% of the In sites (4.9×10²⁰ cm⁻³)", "r²SCAN": 0.783, "TASK": 0.707, "LAK": 0.757}, {"member": "6.25% of the In sites (7.7×10²⁰ cm⁻³)", "r²SCAN": 0.993, "TASK": 0.908, "LAK": 0.963}, {"member": "11.1% of the In sites (1.4×10²¹ cm⁻³)", "HSE06": 1.359, "r²SCAN": 1.334, "TASK": 1.24, "LAK": 1.303}, {"member": "25% of the In sites (3.1×10²¹ cm⁻³)", "note": "In HSE06, r²SCAN, TASK and LAK its effect on the Fermi level is uncertain.", "HSE06": 2.1, "r²SCAN": 1.986, "TASK": 1.893, "LAK": 1.955}], "agreement": {"margin": 0.03, "all methods": {"on_each_member's_sign": {"agree": 4, "disagree": 0}, "on_each_pair's_order": {"agree": 6, "disagree": 0}}, "TASK against r²SCAN": {"on_each_member's_sign": {"agree": 4, "disagree": 0}, "on_each_pair's_order": {"agree": 6, "disagree": 0}, "mean_difference": -0.087, "mean_absolute_difference_as_percent_of_the_mean_size": 6.8, "mean_absolute_difference_in_changes_between_members_as_percent_of_their_mean_size": 1.6}, "LAK against r²SCAN": {"on_each_member's_sign": {"agree": 4, "disagree": 0}, "on_each_pair's_order": {"agree": 6, "disagree": 0}, "mean_difference": -0.0295, "mean_absolute_difference_as_percent_of_the_mean_size": 2.3, "mean_absolute_difference_in_changes_between_members_as_percent_of_their_mean_size": 0.4}, "HSE06 against r²SCAN": {"on_each_member's_sign": {"agree": 2, "disagree": 0}, "on_each_pair's_order": {"agree": 1, "disagree": 0}, "mean_difference": 0.0695, "mean_absolute_difference_as_percent_of_the_mean_size": 4.2, "mean_absolute_difference_in_changes_between_members_as_percent_of_their_mean_size": 13.7}}}, {"quantity": "the electrons' optical mass, in free electron masses", "methods_and_checks": ["Plane-wave PAW calculations in VASP 6.6.1 (our patched build) of ordered supercells with the undoped lattice, on r²SCAN's structures (with rVV10 in a layered host), with no spin–orbit coupling. Our own script unfolds their bands onto the host's. The masses missed our check against measured plasma energies: for 10 pairs of host and dopant, HSE06's median error was 32%, and the meta-GGAs' 19 to 34%. In HSE06, Mo in In₂O₃ got no mass, and counts as a miss. P in Ge was within 1%, Sn in In₂O₃ about 10% too light, C in GaAs 45% too heavy, and Nb in SrTiO₃ 65% too light. Two labs' masses for Al in ZnO themselves differ by a factor of 1.8. Between two shapes of cell, for 120 donors and acceptors in r²SCAN, the dopant's effect on the Fermi level differed by a median of 0.006 eV (2% of its depth), and for one in ten by over 0.04 eV (9%). Its effect on the mass differed by under 4% of the mass for nine in ten."], "members": [{"member": "4% of the In sites (4.9×10²⁰ cm⁻³)", "r²SCAN": 0.357, "TASK": 0.373, "LAK": 0.362}, {"member": "6.25% of the In sites (7.7×10²⁰ cm⁻³)", "r²SCAN": 0.396, "TASK": 0.408, "LAK": 0.399}, {"member": "11.1% of the In sites (1.4×10²¹ cm⁻³)", "HSE06": 0.445, "r²SCAN": 0.469, "TASK": 0.479, "LAK": 0.467}, {"member": "25% of the In sites (3.1×10²¹ cm⁻³)", "note": "In HSE06, r²SCAN, TASK and LAK its effect on the Fermi level is uncertain.", "HSE06": 0.605, "r²SCAN": 0.655, "TASK": 0.652, "LAK": 0.641}], "agreement": {"margin": 0.05, "all methods": {"on_each_member's_sign": {"agree": 4, "disagree": 0}, "on_each_pair's_order": {"agree": 5, "disagree": 0, "too_close_to_tell": 1}}, "TASK against r²SCAN": {"on_each_member's_sign": {"agree": 4, "disagree": 0}, "on_each_pair's_order": {"agree": 5, "disagree": 0, "too_close_to_tell": 1}, "mean_difference": 0.00875, "mean_absolute_difference_as_percent_of_the_mean_size": 2.2, "mean_absolute_difference_in_changes_between_members_as_percent_of_their_mean_size": 6.1}, "LAK against r²SCAN": {"on_each_member's_sign": {"agree": 4, "disagree": 0}, "on_each_pair's_order": {"agree": 5, "disagree": 0, "too_close_to_tell": 1}, "mean_difference": -0.002, "mean_absolute_difference_as_percent_of_the_mean_size": 1.3, "mean_absolute_difference_in_changes_between_members_as_percent_of_their_mean_size": 6.4}, "HSE06 against r²SCAN": {"on_each_member's_sign": {"agree": 2, "disagree": 0}, "on_each_pair's_order": {"agree": 1, "disagree": 0}, "mean_difference": -0.037, "mean_absolute_difference_as_percent_of_the_mean_size": 6.6, "mean_absolute_difference_in_changes_between_members_as_percent_of_their_mean_size": 14.0}}}, {"quantity": "the electrons' optical mass over that of the undoped host's rigid bands with as many, less one, in %", "methods_and_checks": ["Plane-wave PAW calculations in VASP 6.6.1 (our patched build) of ordered supercells with the undoped lattice, on r²SCAN's structures (with rVV10 in a layered host), with no spin–orbit coupling. Our own script unfolds their bands onto the host's. Between two shapes of cell, for 120 donors and acceptors in r²SCAN, the dopant's effect on the Fermi level differed by a median of 0.006 eV (2% of its depth), and for one in ten by over 0.04 eV (9%). Its effect on the mass differed by under 4% of the mass for nine in ten."], "members": [{"member": "4% of the In sites (4.9×10²⁰ cm⁻³)", "r²SCAN": 1.0, "TASK": 1.0, "LAK": 1.0}, {"member": "6.25% of the In sites (7.7×10²⁰ cm⁻³)", "r²SCAN": 1.0, "TASK": 2.0, "LAK": 1.0}, {"member": "11.1% of the In sites (1.4×10²¹ cm⁻³)", "HSE06": -2.0, "r²SCAN": 1.0, "TASK": 1.0, "LAK": 1.0}, {"member": "25% of the In sites (3.1×10²¹ cm⁻³)", "note": "In HSE06, r²SCAN, TASK and LAK its effect on the Fermi level is uncertain.", "HSE06": -4.0, "r²SCAN": 0.0, "TASK": 0.0, "LAK": 0.0}], "agreement": {"margin": 8.0, "all methods": {"on_each_member's_sign": {"agree": 0, "disagree": 0, "too_close_to_tell": 4}, "on_each_pair's_order": {"agree": 0, "disagree": 0, "too_close_to_tell": 6}}, "TASK against r²SCAN": {"on_each_member's_sign": {"agree": 0, "disagree": 0, "too_close_to_tell": 4}, "on_each_pair's_order": {"agree": 0, "disagree": 0, "too_close_to_tell": 6}, "mean_difference": 0.25, "mean_absolute_difference_as_percent_of_the_mean_size": null, "mean_absolute_difference_in_changes_between_members_as_percent_of_their_mean_size": null}, "LAK against r²SCAN": {"on_each_member's_sign": {"agree": 0, "disagree": 0, "too_close_to_tell": 4}, "on_each_pair's_order": {"agree": 0, "disagree": 0, "too_close_to_tell": 6}, "mean_difference": 0.0, "mean_absolute_difference_as_percent_of_the_mean_size": null, "mean_absolute_difference_in_changes_between_members_as_percent_of_their_mean_size": null}, "HSE06 against r²SCAN": {"on_each_member's_sign": {"agree": 0, "disagree": 0, "too_close_to_tell": 2}, "on_each_pair's_order": {"agree": 0, "disagree": 0, "too_close_to_tell": 1}, "mean_difference": -3.5, "mean_absolute_difference_as_percent_of_the_mean_size": null, "mean_absolute_difference_in_changes_between_members_as_percent_of_their_mean_size": null}}}, {"quantity": "the rise of the vertical absorption edge with electrons, at the undoped lattice, in eV", "methods_and_checks": ["Plane-wave PAW calculations in VASP 6.6.1 (our patched build) of ordered supercells with the undoped lattice, on r²SCAN's structures (with rVV10 in a layered host), with no spin–orbit coupling. Our own script unfolds their bands onto the host's. None of these functionals has the carriers' dynamical screening, which narrows a real doped crystal's gap, and only the hybrid has part of their exchange. The rise of the absorption edge, or of the Fermi level over the valence edge, missed our check: for 10 donors in oxides and GaN, HSE06's was always above the measured one, by a median of 0.24 eV, or 82%, and the meta-GGAs' by 0.23 to 0.29 eV. It had the right order in 39 of the 41 pairs of one lab's samples that differ by over 0.05 eV."], "members": [{"member": "4% of the In sites (4.9×10²⁰ cm⁻³)", "r²SCAN": 0.732, "TASK": 0.633, "LAK": 0.71}, {"member": "6.25% of the In sites (7.7×10²⁰ cm⁻³)", "r²SCAN": 0.912, "TASK": 0.791, "LAK": 0.89}, {"member": "11.1% of the In sites (1.4×10²¹ cm⁻³)", "HSE06": 1.097, "r²SCAN": 1.2, "TASK": 1.058, "LAK": 1.181}, {"member": "25% of the In sites (3.1×10²¹ cm⁻³)", "note": "In HSE06, r²SCAN, TASK and LAK its effect on the Fermi level is uncertain.", "HSE06": 1.552, "r²SCAN": 1.689, "TASK": 1.506, "LAK": 1.679}], "agreement": {"margin": 0.03, "all methods": {"on_each_member's_sign": {"agree": 4, "disagree": 0}, "on_each_pair's_order": {"agree": 6, "disagree": 0}}, "TASK against r²SCAN": {"on_each_member's_sign": {"agree": 4, "disagree": 0}, "on_each_pair's_order": {"agree": 6, "disagree": 0}, "mean_difference": -0.136, "mean_absolute_difference_as_percent_of_the_mean_size": 12.0, "mean_absolute_difference_in_changes_between_members_as_percent_of_their_mean_size": 8.6}, "LAK against r²SCAN": {"on_each_member's_sign": {"agree": 4, "disagree": 0}, "on_each_pair's_order": {"agree": 6, "disagree": 0}, "mean_difference": -0.0182, "mean_absolute_difference_as_percent_of_the_mean_size": 1.6, "mean_absolute_difference_in_changes_between_members_as_percent_of_their_mean_size": 1.2}, "HSE06 against r²SCAN": {"on_each_member's_sign": {"agree": 2, "disagree": 0}, "on_each_pair's_order": {"agree": 1, "disagree": 0}, "mean_difference": -0.12, "mean_absolute_difference_as_percent_of_the_mean_size": 8.3, "mean_absolute_difference_in_changes_between_members_as_percent_of_their_mean_size": 7.0}}}, {"quantity": "the lattice's mean linear strain over the dopants' density, in Å³", "methods_and_checks": ["r²SCAN in VASP 6.6.1 (our patched build): the stress of an ordered supercell, relaxed at the undoped lattice, over the host's stiffness. Against measured lattices, for 17 dopants in Si, Ge, diamond, GaAs, GaSb and two oxides, the median error in the strain over the dopants' density was 0.25 Å³, or 9%, with every sign right, which passed our check. In those oxides, Nb's in SrTiO₃ was 1% too large, and Sn's in In₂O₃ 37% too small. It has no layered host."], "members": [{"member": "4% of the In sites (4.9×10²⁰ cm⁻³)", "r²SCAN": 1.14}, {"member": "6.25% of the In sites (7.7×10²⁰ cm⁻³)", "r²SCAN": 1.11}, {"member": "11.1% of the In sites (1.4×10²¹ cm⁻³)", "r²SCAN": 1.11}, {"member": "25% of the In sites (3.1×10²¹ cm⁻³)", "note": "In HSE06, r²SCAN, TASK and LAK its effect on the Fermi level is uncertain.", "r²SCAN": 1.11}]}]}